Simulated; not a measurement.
{"formula": "La2Zn12Al5", "space_group": "R-3m", "property": "optical response and colour of a metal", "method": {"name": "r²SCAN", "program": "dft", "known_error": "In our tests on 21 metals, its reflectance near 633 nm missed the measured one by 4 percentage points in the median, but by 19 to 28 in copper, TiN and AuAl₂, and in an earlier test by 38 in VN."}, "notes": ["The spectrum is that of independent particles, without local fields or spin–orbit coupling. The free electrons' damping isn't calculated, but taken as 0.1 eV. The transitions between bands are smeared by 0.1 eV, and their lifetimes, which would smooth peaks and dips, are left out.", "A reflectance is a flat surface's at normal incidence, and the colour is that of its mirror reflection in daylight. They and ε are means over polarisations. The film is free-standing and has that mean ε, and the sunlight is AM1.5G. The sphere is far smaller than the wavelength, and a value for a range is a mean over photon energy.", "r²SCAN misplaces the f levels of La, so the transitions from or to them are unreliable.", "The lowest plasmon is taken as the first energy at which ε₁ rises through zero with an ε₂ under 2, or under 5 if that zero is sharp. The strongest peak of energy loss can lie far higher. Over 8 eV ε₁ often grazes zero, so the plasmon can be many eV wide, and another zero could have counted. Its energy hasn't been tested against measurement."], "values": {"unscreened_plasma_energy_of_free_electrons_eV": 4.28, "least_unscreened_plasma_energy_over_polarisations_eV": 4.2, "polarisation_of_plasmon_and_onset": "none, as they are those of the mean ε", "lowest_plasmon_eV": 13.15, "interband_onset_eV": null, "reflectance_percent": {"450 nm": 69, "550 nm": 71, "633 nm": 70, "650 nm": 69}, "permittivity_at_633_nm": {"ε1": -12, "ε2": 40}, "interband_ε2": {"0.5 eV": 88, "0.75 eV": 74, "1 eV": 60, "1.25 eV": 51, "1.5 eV": 42, "2 eV": 38, "3 eV": 17, "5 eV": 5.2}, "plasmonic_quality_−ε1/ε2_at_633_nm": 0.3, "colour_CIELAB": {"L*": 87, "a*": -1, "b*": 1, "C*": 1}, "sunlight_absorbed_by_an_opaque_piece_percent": 30, "daylight_through_a_10_nm_film_percent": 11, "width_of_hyperbolic_range_eV": 0.0, "absorption_of_a_small_sphere_in_water_um2_per_um3": {"400 to 700 nm": 8.9, "700 to 1350 nm": 3.0}, "mean_interband_ε2_from_800_to_2500_nm": 61}, "structure": {"cell": {"a": 9.091, "c": 13.392}, "sites": [["La", "6c", 0, 0, 0.3355], ["Zn", "18f", 0.2912, 0, 0], ["Zn", "18h", 0.1625, 0.8375, 0.488], ["Al", "6c", 0, 0, 0.0988], ["Al", "9d", 0.5, 0, 0.5]], "relaxed_in": "r²SCAN", "starting_structure": "a calculated one from the Alexandria database"}, "ground_state": {"method": "r²SCAN", "program": "dft", "energy_above_hull_meV_per_atom": 38, "magnetic_order": "none"}, "notes_on_the_results": {"notes": ["The free electrons' plasma energy is 4.28 eV (4.2 across c and 4.5 along c). With the transitions between bands, the lowest plasmon lies at 13.15 eV, where the mean ε₁ rises through zero and ε₂, with the free electrons' part, is 0.48.", "The mean ε₂ of the transitions between bands is already over 1 at 0.3 eV, the lowest energy that is looked at, so no onset is given. A clear window, in which it stays under 1 just above the plasmon, is looked for only where the plasmon lies under 5 eV.", "The absorption of a small sphere of it in water has no strong, clear peak between 0.5 and 5 eV, but rises to 69 μm² per μm³ by 5 eV. The sphere's plasmon needs ε₁ near −3.5 and a small ε₂."]}, "run_times": {"this_property": ["r²SCAN single point with independent-particle optics (19 atoms, 200 k-points, 211 bands, k·p interpolation between the k-points): 2.6 min on 4 vCPUs (AMD EPYC)."]}}